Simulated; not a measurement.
{"formula": "Ba3Au4In4", "space_group": "Immm", "property": "relaxed structure and formation energy", "method": {"name": "r²SCAN", "program": "dft", "known_error": "On alloys and other crystals with few anions or none in our tests, it missed measured formation enthalpies by 0.05 eV per atom and volumes by 1.5% on average. Its competing phases and elements may have used any of our builds. Put on one zero, their energies agreed within 0.13 meV per atom in nine of ten, but about one magnetic run in fifty ended in another state."}, "notes": ["A learned potential took the relaxation's first steps, and DFT finished it. No distortion of lower symmetry was looked for, except any that an order of spins or orbitals brings, so the crystal may be unstable against one.", "The values with spin–orbit coupling rest on a further run, with no atom moved. All the others leave it out.", "The hull is built from a list of measured and predicted phases of these elements, in the same method. Most of those were relaxed by a learned potential and then loosely by DFT, which in a few left the potential's cell as it was.", "In our tests the cohesive energies of 22 transition metals missed by 0.4 eV per atom on average, and a compound carries its elements' errors in proportion.", "The states at the Fermi level are averaged over about 0.1 eV.", "A label such as Ba1 counts that element's sites, in the structure's order.", "The formation energy is relative to bcc Ba, fcc Au and tetragonal In."], "caution": "Some of these results are doubtful; see the notes after them.", "structure": {"cell": {"a": 4.629, "b": 4.776, "c": 28.913}, "sites": [["Ba", "2a", 0, 0, 0], ["Ba", "4j", 0.5, 0, 0.3516], ["Au", "4i", 0, 0, 0.451], ["Au", "4j", 0.5, 0, 0.1943], ["In", "4i", 0, 0, 0.2507], ["In", "4j", 0.5, 0, 0.0984]], "relaxed_in": "r²SCAN", "before_relaxation": {"source": "a calculated one from the Alexandria database", "space_group": "Immm", "cell": {"a": 4.522, "b": 4.873, "c": 29.68}, "sites": [["Ba", "2a", 0, 0, 0], ["Ba", "4j", 0.5, 0, 0.3525], ["Au", "4i", 0, 0, 0.451], ["Au", "4j", 0.5, 0, 0.1918], ["In", "4i", 0, 0, 0.2514], ["In", "4j", 0.5, 0, 0.0969]]}}, "values": {"formation_energy_eV_per_atom": -0.68, "energy_above_hull_meV_per_atom": 24, "cohesive_energy_eV_per_atom": 3.35, "band_gap_eV": 0.0, "states_at_fermi_level_per_eV_per_atom": 0.63, "unenhanced_sommerfeld_coefficient_mJ_per_K2_per_mol_of_atoms": 1.48, "density_g_per_cm3": 8.62, "volume_Å3_per_atom": 29.05, "magnetic_order": "none", "formation_energy_with_spin_orbit_eV_per_atom": -0.687, "band_gap_with_spin_orbit_eV": 0.0, "states_at_fermi_level_with_spin_orbit_per_eV_per_atom": 0.63, "dimensions_of_bonding": 3, "is_polar": false, "nearest_neighbours_Å": {"Au–In": 2.77, "Ba–Au": 3.58}, "neighbours": {"Ba1": "8 Au at 3.62 Å and 4 In at 3.67 Å", "Ba2": "6 Au (4 at 3.58 and 2 at 3.69 Å) and 8 In (4 at 3.63, 2 at 3.72 and 2 at 3.80 Å)", "Au1": "2 In at 2.78 Å, 1 Au at 2.84 Å and 6 Ba (4 at 3.62 and 2 at 3.69 Å)", "Au2": "5 In (1 at 2.77, 2 at 2.83 and 2 at 2.87 Å) and 4 Ba at 3.58 Å", "In1": "4 Au (2 at 2.83 and 2 at 2.87 Å), 4 In at 3.33 Å and 4 Ba (2 at 3.72 and 2 at 3.80 Å) [distorted cuboctahedron]", "In2": "3 Au (1 at 2.77 and 2 at 2.78 Å) and 6 Ba (4 at 3.63 and 2 at 3.67 Å)"}, "lowest_mixture_of_other_formulas": [{"formula": "BaAuIn3", "space_group": "I4mm", "share_of_atoms": 0.455, "formation_energy_eV_per_atom": -0.616, "structure_is_by_analogy": true}, {"formula": "BaAu2", "space_group": "P6/mmm", "share_of_atoms": 0.409, "formation_energy_eV_per_atom": -0.816, "structure_is_from": "the Materials Project"}, {"formula": "BaIn2", "space_group": "Imma", "share_of_atoms": 0.136, "formation_energy_eV_per_atom": -0.655, "structure_is_from": "the Materials Project"}], "energy_above_that_mixture_meV_per_atom": 24}, "notes_on_the_results": {"notes": ["Another structure of this formula, one from Alexandria in space group Immm too but with its atoms arranged differently, lies 9 meV per atom below the crystal. That structure has a formation energy of −0.689 eV per atom and 27.3 Å³ per atom, and is listed with 11 atoms in its primitive cell. On its own mesh of k-points, that structure's gap is zero in r²SCAN.", "No lower state came from starting with parallel spins."]}, "run_times": {"relaxation_and_ground_state": ["The learned potential PET-MAD, first guess at the structure, which DFT may not use (11 atoms): 10 s on 4 vCPUs (Intel Xeon).", "r²SCAN single point, 5 runs (11 atoms): from 12 s (120 k-points, light settings) to 28 s (288 k-points) on 4 vCPUs (AMD EPYC), summing to 1.8 min.", "r²SCAN relaxation, 2 runs (11 atoms): 14 s (120 k-points, 5 steps) and 21 s (288 k-points, 4 steps) on 16 vCPUs (AMD EPYC).", "r²SCAN single point with band energies (11 atoms, 144 k-points, bands at 156 k-points): 19 s on 16 vCPUs (AMD EPYC).", "r²SCAN single point with density of states (11 atoms, 81 k-points, 648-point k-mesh for the density of states): 18 s on 16 vCPUs (AMD EPYC).", "r²SCAN+SOC single point with density of states (11 atoms, 81 k-points, 648-point k-mesh for the density of states): 47 s on 16 vCPUs (AMD EPYC).", "Together these used 39 vCPU-minutes."]}}